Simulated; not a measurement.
{"material": "amorphous Hf₀.₈Sr₀.₂O₁.₅₄N₀.₁₇ on GaN", "family": "amorphous insulators on GaN and silicon carbide", "design": {"channel": "GaN", "host": "Hf", "guest": "Sr", "share": 0.2, "nitrogen": 0.1}, "what": "one periodic stack of amorphous Hf₀.₈Sr₀.₂O₁.₅₄N₀.₁₇ and GaN(0001), with two interfaces", "formula": "Ga120Hf32Sr8H18N128O69", "method": "Quenched from the melt with the learned potential PET-MAD, and partly relaxed in r²SCAN with the channel's inner planes held. The barriers use this stack's line-up, HSE06 edges for the channel, and dielectric-dependent PBE0 edges for the vibrating glass. The channel is two mirrored halves, whose backs are capped with hydrogen and face each other across a gap.", "check_against_measurements": {"summary": "Barriers for holes were compared with 18 photoemission values from three groups, mostly of simple oxides on GaN. A change of insulator within one group's values was 0.63 eV off, against 1.03 eV for predicting no change, but among the metal oxides alone it was hardly better than predicting no change. Barriers for electrons failed the same check (1.6 eV off, no better than no change), and oxynitrides, the interface's own dipole and the other properties are unchecked.", "properties": {"barrier for holes": {"bar": "missed, with an error in a change of 0.63 eV, where 0.5 was allowed and predicting no change gives 1.03", "least_change_taken_as_resolved": "0.65 eV"}}, "failed": {"barrier for electrons": "an error in a change of 1.63 eV, against a bar of 0.50 and 1.60 for predicting no change"}}, "known_limit": "Against 12 measured cases on GaN and SiC, ten of this method's conduction edges were within about 0.8 eV, as often high as low. MgO's was about 3 eV too low, and that of an oxide of Al and Ti 1.5 eV too high. So a change in the barrier for electrons between insulators was no better than predicting none.", "caveats": ["By our own rule, a cell is partly crystallised if its cations' strongest Bragg peak is over half a perfect crystal's. Glassy ones have 0.15 to 0.4 of it, and some lie between.", "The hybrid's gaps of these glasses can miss those of real films by about 2 eV either way. Silica's is 9.9 eV against a measured 8.9 (Afanas'ev and Stesmans, 2000), and MgO's barriers on GaN are 2.3 eV for holes and 0.1 for electrons, against a measured 1.2 and 2.8 (Supardan and colleagues, 2019)."], "against_photoemission": "This very pair wasn't compared. In the check's HfO₂ on GaN, the barrier for holes is 0.31 eV above the median of 2 series of measurements (whose values span 1.3 eV). Nitrogen moves the valence edge, and this design may miss by another amount.", "quench_ps": 13.8, "partly_crystallised": false, "strongest_bragg_peak_of_the_cations": 0.34, "barriers_ev": {"electrons": 1.597, "holes": 0.566}, "r2scan_gap_at_one_k_point_ev": 2.278, "largest_force_left_ev_angstrom": 0.086, "structure_from_learned_potential": {"lattice_angstrom": [[9.567, 5.524, 0.0], [-9.567, 5.524, 0.0], [0.0, 0.0, 45.796]], "sites_fractional": [["Ga", 0.0068, 0.5091, 0.6125], ["Ga", 0.1638, 0.8349, 0.6101], ["Ga", 0.9998, 0.9988, 0.6118], ["Ga", 0.1679, 0.3306, 0.6152], ["Ga", 0.34, 0.6601, 0.6114], ["Ga", 0.3346, 0.1655, 0.6139], ["Ga", 0.4998, 0.495, 0.6134], ["Ga", 0.6648, 0.8308, 0.613], ["Ga", 0.4879, 0.9823, 0.6133], ["Ga", 0.6668, 0.3281, 0.6161], ["Ga", 0.8289, 0.6627, 0.6102], ["Ga", 0.831, 0.1653, 0.6115], ["N", 0.1745, 0.6704, 0.5986], ["N", 0.3319, 0.9998, 0.5984], ["N", 0.1678, 0.1667, 0.5991], ["N", 0.3315, 0.4915, 0.5985], ["N", 0.5002, 0.8272, 0.5976], ["N", 0.5023, 0.3301, 0.5997], ["N", 0.6618, 0.6639, 0.5985], ["N", 0.8325, 0.9989, 0.5985], ["N", 0.6587, 0.1565, 0.6004], ["N", 0.834, 0.4955, 0.5993], ["N", 0.9967, 0.8315, 0.5972], ["N", 0.0015, 0.3357, 0.6002], ["Ga", 0.1679, 0.667, 0.5557], ["Ga", 0.3338, 0.0009, 0.5559], ["Ga", 0.1674, 0.1673, 0.5564], ["Ga", 0.333, 0.4982, 0.556], ["Ga", 0.5004, 0.833, 0.5555], ["Ga", 0.5006, 0.3328, 0.5568], ["Ga", 0.6652, 0.6664, 0.5559], ["Ga", 0.833, 0.9995, 0.5559], ["Ga", 0.665, 0.1656, 0.5569], ["Ga", 0.8329, 0.4983, 0.5563], ["Ga", 0.9995, 0.8335, 0.5551], ["Ga", 0.0011, 0.3339, 0.5566], ["N", 0.0, 0.5, 0.542], ["N", 0.1667, 0.8333, 0.542], ["N", 0.0, 0.0, 0.542], ["N", 0.1667, 0.3333, 0.542], ["N", 0.3333, 0.6667, 0.542], ["N", 0.3333, 0.1667, 0.542], ["N", 0.5, 0.5, 0.542], ["N", 0.6667, 0.8333, 0.542], ["N", 0.5, 0.0, 0.542], ["N", 0.6667, 0.3333, 0.542], ["N", 0.8333, 0.6667, 0.542], ["N", 0.8333, 0.1667, 0.542], ["Ga", 0.0, 0.5, 0.4992], ["Ga", 0.1667, 0.8333, 0.4992], ["Ga", 0.0, 0.0, 0.4992], ["Ga", 0.1667, 0.3333, 0.4992], ["Ga", 0.3333, 0.6667, 0.4992], ["Ga", 0.3333, 0.1667, 0.4992], ["Ga", 0.5, 0.5, 0.4992], ["Ga", 0.6667, 0.8333, 0.4992], ["Ga", 0.5, 0.0, 0.4992], ["Ga", 0.6667, 0.3333, 0.4992], ["Ga", 0.8333, 0.6667, 0.4992], ["Ga", 0.8333, 0.1667, 0.4992], ["N", 0.1667, 0.6667, 0.4853], ["N", 0.3333, 1.0, 0.4853], ["N", 0.1667, 0.1667, 0.4853], ["N", 0.3333, 0.5, 0.4853], ["N", 0.5, 0.8333, 0.4853], ["N", 0.5, 0.3333, 0.4853], ["N", 0.6667, 0.6667, 0.4853], ["N", 0.8333, 1.0, 0.4853], ["N", 0.6667, 0.1667, 0.4853], ["N", 0.8333, 0.5, 0.4853], ["N", 0.0, 0.8333, 0.4853], ["N", 1.0, 0.3333, 0.4853], ["Ga", 0.1667, 0.6667, 0.4425], ["Ga", 0.3333, 1.0, 0.4425], ["Ga", 0.1667, 0.1667, 0.4425], ["Ga", 0.3333, 0.5, 0.4425], ["Ga", 0.5, 0.8333, 0.4425], ["Ga", 0.5, 0.3333, 0.4425], ["Ga", 0.6667, 0.6667, 0.4425], ["Ga", 0.8333, 1.0, 0.4425], ["Ga", 0.6667, 0.1667, 0.4425], ["Ga", 0.8333, 0.5, 0.4425], ["Ga", 0.0, 0.8333, 0.4425], ["Ga", 1.0, 0.3333, 0.4425], ["N", 0.0, 0.5, 0.4286], ["N", 0.1667, 0.8333, 0.4286], ["N", 0.0, 0.0, 0.4286], ["N", 0.1667, 0.3333, 0.4286], ["N", 0.3333, 0.6667, 0.4286], ["N", 0.3333, 0.1667, 0.4286], ["N", 0.5, 0.5, 0.4286], ["N", 0.6667, 0.8333, 0.4286], ["N", 0.5, 0.0, 0.4286], ["N", 0.6667, 0.3333, 0.4286], ["N", 0.8333, 0.6667, 0.4286], ["N", 0.8333, 0.1667, 0.4286], ["Ga", 0.0, 0.5, 0.3858], ["Ga", 0.1667, 0.8333, 0.3858], ["Ga", 0.0, 0.0, 0.3858], ["Ga", 0.1667, 0.3333, 0.3858], ["Ga", 0.3333, 0.6667, 0.3858], ["Ga", 0.3333, 0.1667, 0.3858], ["Ga", 0.5, 0.5, 0.3858], ["Ga", 0.6667, 0.8333, 0.3858], ["Ga", 0.5, 0.0, 0.3858], ["Ga", 0.6667, 0.3333, 0.3858], ["Ga", 0.8333, 0.6667, 0.3858], ["Ga", 0.8333, 0.1667, 0.3858], ["N", 0.1667, 0.6667, 0.3718], ["N", 0.3333, 1.0, 0.3718], ["N", 0.1667, 0.1667, 0.3718], ["N", 0.3333, 0.5, 0.3718], ["N", 0.5, 0.8333, 0.3718], ["N", 0.5, 0.3333, 0.3718], ["N", 0.6667, 0.6667, 0.3718], ["N", 0.8333, 1.0, 0.3718], ["N", 0.6667, 0.1667, 0.3718], ["N", 0.8333, 0.5, 0.3718], ["N", 0.0, 0.8333, 0.3718], ["N", 1.0, 0.3333, 0.3718], ["H", 0.3333, 1.0, 0.3496], ["H", 0.1667, 0.1667, 0.3496], ["H", 0.3333, 0.5, 0.3496], ["H", 0.5, 0.8333, 0.3496], ["H", 0.6667, 0.6667, 0.3496], ["H", 0.6667, 0.1667, 0.3496], ["H", 0.8333, 0.5, 0.3496], ["H", 0.0, 0.8333, 0.3496], ["H", 1.0, 0.3333, 0.3496], ["Ga", 0.9966, 0.4989, 0.0044], ["Ga", 0.1666, 0.8362, 0.0027], ["Ga", 0.9973, 0.0051, 0.9979], ["Ga", 0.1665, 0.3375, 0.9989], ["Ga", 0.335, 0.6694, 0.001], ["Ga", 0.3291, 0.168, 0.0013], ["Ga", 0.5043, 0.5032, 0.0009], ["Ga", 0.6672, 0.8387, 0.9979], ["Ga", 0.4973, 0.0014, 0.0008], ["Ga", 0.6658, 0.3346, 0.0022], ["Ga", 0.835, 0.6677, 0.9995], ["Ga", 0.8339, 0.1719, 0.9986], ["N", 0.1675, 0.6683, 0.0148], ["N", 0.3326, 0.0029, 0.015], ["N", 0.1622, 0.1694, 0.0139], ["N", 0.3345, 0.5015, 0.014], ["N", 0.502, 0.8362, 0.0139], ["N", 0.497, 0.3338, 0.0144], ["N", 0.6705, 0.6736, 0.0128], ["N", 0.8315, 0.0034, 0.0127], ["N", 0.6664, 0.1658, 0.014], ["N", 0.831, 0.5024, 0.0157], ["N", 0.9991, 0.8392, 0.0133], ["N", 0.9997, 0.3327, 0.0147], ["Ga", 0.1676, 0.6671, 0.0574], ["Ga", 0.3338, 0.0008, 0.0574], ["Ga", 0.1654, 0.1668, 0.0564], ["Ga", 0.3331, 0.4996, 0.0566], ["Ga", 0.5011, 0.8338, 0.0566], ["Ga", 0.4993, 0.3333, 0.057], ["Ga", 0.6676, 0.6684, 0.0562], ["Ga", 0.8332, 0.0004, 0.0559], ["Ga", 0.6673, 0.1661, 0.0567], ["Ga", 0.8326, 0.5006, 0.0577], ["Ga", 0.9993, 0.8346, 0.0564], ["Ga", 1.0, 0.3319, 0.0571], ["N", 0.0, 0.5, 0.0707], ["N", 0.1667, 0.8333, 0.0707], ["N", 0.0, 0.0, 0.0707], ["N", 0.1667, 0.3333, 0.0707], ["N", 0.3333, 0.6667, 0.0707], ["N", 0.3333, 0.1667, 0.0707], ["N", 0.5, 0.5, 0.0707], ["N", 0.6667, 0.8333, 0.0707], ["N", 0.5, 0.0, 0.0707], ["N", 0.6667, 0.3333, 0.0707], ["N", 0.8333, 0.6667, 0.0707], ["N", 0.8333, 0.1667, 0.0707], ["Ga", 0.0, 0.5, 0.1134], ["Ga", 0.1667, 0.8333, 0.1134], ["Ga", 0.0, 0.0, 0.1134], ["Ga", 0.1667, 0.3333, 0.1134], ["Ga", 0.3333, 0.6667, 0.1134], ["Ga", 0.3333, 0.1667, 0.1134], ["Ga", 0.5, 0.5, 0.1134], ["Ga", 0.6667, 0.8333, 0.1134], ["Ga", 0.5, 0.0, 0.1134], ["Ga", 0.6667, 0.3333, 0.1134], ["Ga", 0.8333, 0.6667, 0.1134], ["Ga", 0.8333, 0.1667, 0.1134], ["N", 0.1667, 0.6667, 0.1274], ["N", 0.3333, 1.0, 0.1274], ["N", 0.1667, 0.1667, 0.1274], ["N", 0.3333, 0.5, 0.1274], ["N", 0.5, 0.8333, 0.1274], ["N", 0.5, 0.3333, 0.1274], ["N", 0.6667, 0.6667, 0.1274], ["N", 0.8333, 1.0, 0.1274], ["N", 0.6667, 0.1667, 0.1274], ["N", 0.8333, 0.5, 0.1274], ["N", 0.0, 0.8333, 0.1274], ["N", 1.0, 0.3333, 0.1274], ["Ga", 0.1667, 0.6667, 0.1701], ["Ga", 0.3333, 1.0, 0.1701], ["Ga", 0.1667, 0.1667, 0.1701], ["Ga", 0.3333, 0.5, 0.1701], ["Ga", 0.5, 0.8333, 0.1701], ["Ga", 0.5, 0.3333, 0.1701], ["Ga", 0.6667, 0.6667, 0.1701], ["Ga", 0.8333, 1.0, 0.1701], ["Ga", 0.6667, 0.1667, 0.1701], ["Ga", 0.8333, 0.5, 0.1701], ["Ga", 0.0, 0.8333, 0.1701], ["Ga", 1.0, 0.3333, 0.1701], ["N", 0.0, 0.5, 0.1841], ["N", 0.1667, 0.8333, 0.1841], ["N", 0.0, 0.0, 0.1841], ["N", 0.1667, 0.3333, 0.1841], ["N", 0.3333, 0.6667, 0.1841], ["N", 0.3333, 0.1667, 0.1841], ["N", 0.5, 0.5, 0.1841], ["N", 0.6667, 0.8333, 0.1841], ["N", 0.5, 0.0, 0.1841], ["N", 0.6667, 0.3333, 0.1841], ["N", 0.8333, 0.6667, 0.1841], ["N", 0.8333, 0.1667, 0.1841], ["Ga", 0.0, 0.5, 0.2268], ["Ga", 0.1667, 0.8333, 0.2268], ["Ga", 0.0, 0.0, 0.2268], ["Ga", 0.1667, 0.3333, 0.2268], ["Ga", 0.3333, 0.6667, 0.2268], ["Ga", 0.3333, 0.1667, 0.2268], ["Ga", 0.5, 0.5, 0.2268], ["Ga", 0.6667, 0.8333, 0.2268], ["Ga", 0.5, 0.0, 0.2268], ["Ga", 0.6667, 0.3333, 0.2268], ["Ga", 0.8333, 0.6667, 0.2268], ["Ga", 0.8333, 0.1667, 0.2268], ["N", 0.1667, 0.6667, 0.2408], ["N", 0.3333, 1.0, 0.2408], ["N", 0.1667, 0.1667, 0.2408], ["N", 0.3333, 0.5, 0.2408], ["N", 0.5, 0.8333, 0.2408], ["N", 0.5, 0.3333, 0.2408], ["N", 0.6667, 0.6667, 0.2408], ["N", 0.8333, 1.0, 0.2408], ["N", 0.6667, 0.1667, 0.2408], ["N", 0.8333, 0.5, 0.2408], ["N", 0.0, 0.8333, 0.2408], ["N", 1.0, 0.3333, 0.2408], ["H", 0.3333, 1.0, 0.2631], ["H", 0.1667, 0.1667, 0.2631], ["H", 0.3333, 0.5, 0.2631], ["H", 0.5, 0.8333, 0.2631], ["H", 0.6667, 0.6667, 0.2631], ["H", 0.6667, 0.1667, 0.2631], ["H", 0.8333, 0.5, 0.2631], ["H", 0.0, 0.8333, 0.2631], ["H", 1.0, 0.3333, 0.2631], ["O", 0.3299, 0.3401, 0.9113], ["O", 0.2647, 0.1572, 0.8604], ["O", 0.7775, 0.7145, 0.7512], ["Hf", 0.9509, 0.9169, 0.737], ["Hf", 0.941, 0.5214, 0.877], ["Hf", 0.0192, 0.6584, 0.9403], ["O", 0.4889, 0.7391, 0.7547], ["O", 0.1357, 0.813, 0.651], ["Hf", 0.2532, 0.9402, 0.7385], ["O", 0.9922, 0.11, 0.7076], ["O", 0.2546, 0.4097, 0.8485], ["O", 0.451, 0.155, 0.9139], ["Hf", 0.9006, 0.5957, 0.7471], ["Hf", 0.6177, 0.2748, 0.7606], ["N", 0.6505, 0.0464, 0.9124], ["O", 0.7881, 0.5047, 0.7873], ["O", 0.6683, 0.317, 0.6555], ["Hf", 0.8786, 0.1707, 0.7338], ["O", 0.7998, 0.8964, 0.8942], ["O", 0.2869, 0.1351, 0.9618], ["O", 0.5369, 0.4077, 0.7591], ["O", 0.0228, 0.4033, 0.8613], ["O", 0.0436, 0.8121, 0.7545], ["N", 0.2956, 0.2547, 0.7963], ["Hf", 0.0493, 0.2467, 0.8555], ["O", 0.7535, 0.4046, 0.7304], ["O", 0.0111, 0.196, 0.9073], ["Hf", 0.8178, 0.0227, 0.9278], ["Hf", 0.9729, 0.8027, 0.6741], ["Hf", 0.003, 0.3553, 0.6713], ["O", 0.4878, 0.4856, 0.6536], ["O", 0.3213, 0.15, 0.6546], ["O", 0.3198, 0.8746, 0.7039], ["Sr", 0.7113, 0.6494, 0.9181], ["N", 0.1723, 0.3508, 0.9569], ["O", 0.8494, 0.1931, 0.9573], ["Hf", 0.3053, 0.9861, 0.9345], ["Hf", 0.2586, 0.6166, 0.7523], ["Hf", 0.1681, 0.1446, 0.678], ["N", 0.9975, 0.9958, 0.6532], ["O", 0.4627, 0.9786, 0.9609], ["O", 0.9813, 0.0307, 0.9569], ["Hf", 0.6565, 0.2578, 0.9255], ["Sr", 0.5344, 0.8136, 0.7032], ["Hf", 0.1596, 0.1669, 0.9335], ["N", 0.9223, 0.0515, 0.7666], ["O", 0.5397, 0.5787, 0.8016], ["O", 0.2978, 0.8152, 0.7616], ["O", 0.9872, 0.4901, 0.9641], ["O", 0.4233, 0.913, 0.6514], ["N", 0.1662, 0.3283, 0.6588], ["O", 0.163, 0.8245, 0.9616], ["O", 0.853, 0.1776, 0.6531], ["Sr", 0.0102, 0.5045, 0.8103], ["Sr", 0.6807, 0.4982, 0.6858], ["O", 0.8051, 0.4689, 0.8455], ["O", 0.4973, 0.1359, 0.8585], ["Hf", 0.8317, 0.1099, 0.8011], ["O", 0.0957, 0.6731, 0.8537], ["O", 0.7736, 0.2005, 0.7696], ["O", 0.2981, 0.3057, 0.7067], ["O", 0.273, 0.6077, 0.706], ["Sr", 0.5021, 0.1188, 0.6819], ["Sr", 0.086, 0.8917, 0.8627], ["O", 0.6343, 0.4055, 0.9023], ["Hf", 0.7579, 0.8869, 0.8487], ["Sr", 0.2878, 0.6428, 0.8709], ["Hf", 0.8315, 0.9965, 0.6735], ["Hf", 0.3551, 0.4894, 0.6812], ["O", 0.8499, 0.354, 0.9086], ["O", 0.6731, 0.8695, 0.956], ["O", 0.7607, 0.7075, 0.8451], ["O", 0.7016, 0.9093, 0.8071], ["Hf", 0.3329, 0.4529, 0.8077], ["Sr", 0.4645, 0.8552, 0.7992], ["O", 0.5486, 0.8628, 0.856], ["O", 0.8296, 0.8432, 0.6997], ["O", 0.3499, 0.6421, 0.6527], ["O", 0.8592, 0.6615, 0.9598], ["Hf", 0.689, 0.5287, 0.823], ["O", 0.1634, 0.0717, 0.7544], ["O", 0.8209, 0.6664, 0.6498], ["O", 0.5097, 0.377, 0.8413], ["O", 0.1561, 0.0027, 0.913], ["O", 0.4637, 0.666, 0.9102], ["O", 0.5359, 0.1651, 0.7984], ["O", 0.9394, 0.6738, 0.9027], ["O", 0.2027, 0.9883, 0.8129], ["Hf", 0.3652, 0.508, 0.9391], ["O", 0.1078, 0.5545, 0.914], ["O", 0.2705, 0.5973, 0.8003], ["O", 0.5187, 0.5188, 0.9604], ["O", 0.3175, 0.4575, 0.7594], ["O", 0.9837, 0.3498, 0.7132], ["Hf", 0.1001, 0.0844, 0.7967], ["O", 0.0531, 0.5539, 0.7583], ["Hf", 0.0088, 0.3634, 0.9342], ["Hf", 0.4402, 0.2834, 0.8829], ["Hf", 0.2532, 0.7423, 0.6702], ["O", 0.0435, 0.2525, 0.8104], ["O", 0.97, 0.0114, 0.8355], ["Hf", 0.6215, 0.0587, 0.8683], ["O", 0.5205, 0.5818, 0.711], ["O", 0.1223, 0.9628, 0.7041], ["O", 0.3611, 0.6748, 0.9608], ["O", 0.0545, 0.5376, 0.6537], ["O", 0.6601, 0.3241, 0.9633], ["O", 0.937, 0.6601, 0.7047], ["O", 0.7233, 0.0503, 0.7078], ["Hf", 0.4888, 0.8438, 0.9321], ["Hf", 0.3855, 0.162, 0.823], ["N", 0.4333, 0.1453, 0.7386], ["Hf", 0.5689, 0.6115, 0.7549], ["Hf", 0.3347, 0.271, 0.7486], ["O", 0.3355, 0.8503, 0.91], ["O", 0.6641, 0.8576, 0.6531], ["N", 0.8085, 0.1225, 0.8482]]}, "structure_after_r2scan": {"lattice_angstrom": [[9.567, 5.524, 0.0], [-9.567, 5.524, 0.0], [0.0, 0.0, 45.796]], "sites_fractional": [["Ga", 0.0066, 0.5081, 0.6123], ["Ga", 0.1643, 0.8338, 0.6102], ["Ga", 0.0004, 0.9983, 0.612], ["Ga", 0.1683, 0.3301, 0.6153], ["Ga", 0.3401, 0.6598, 0.6115], ["Ga", 0.3349, 0.165, 0.6137], ["Ga", 0.4999, 0.4951, 0.6134], ["Ga", 0.6653, 0.8309, 0.6129], ["Ga", 0.4884, 0.9821, 0.6131], ["Ga", 0.6669, 0.328, 0.6158], ["Ga", 0.8291, 0.6624, 0.6102], ["Ga", 0.8313, 0.1645, 0.6112], ["N", 0.1746, 0.6697, 0.5985], ["N", 0.332, 0.9991, 0.5983], ["N", 0.1683, 0.1664, 0.5991], ["N", 0.3319, 0.4915, 0.5985], ["N", 0.5003, 0.8267, 0.5975], ["N", 0.5023, 0.3302, 0.5995], ["N", 0.6622, 0.6639, 0.5984], ["N", 0.833, 0.9986, 0.5983], ["N", 0.6592, 0.1562, 0.6002], ["N", 0.8343, 0.4955, 0.5991], ["N", 0.9973, 0.8308, 0.5972], ["N", 0.0018, 0.3351, 0.5999], ["Ga", 0.1681, 0.6671, 0.5558], ["Ga", 0.3338, 0.0009, 0.5559], ["Ga", 0.1675, 0.1674, 0.5565], ["Ga", 0.333, 0.4982, 0.5561], ["Ga", 0.5004, 0.8329, 0.5556], ["Ga", 0.5005, 0.3329, 0.5569], ["Ga", 0.6652, 0.6664, 0.556], ["Ga", 0.8331, 0.9995, 0.5559], ["Ga", 0.6649, 0.1654, 0.5569], ["Ga", 0.8329, 0.4985, 0.5563], ["Ga", 0.9996, 0.8334, 0.5553], ["Ga", 0.0012, 0.3339, 0.5566], ["N", 0.0, 0.5, 0.542], ["N", 0.1667, 0.8333, 0.542], ["N", 0.0, 0.0, 0.542], ["N", 0.1667, 0.3333, 0.542], ["N", 0.3333, 0.6667, 0.542], ["N", 0.3333, 0.1667, 0.542], ["N", 0.5, 0.5, 0.542], ["N", 0.6667, 0.8333, 0.542], ["N", 0.5, 0.0, 0.542], ["N", 0.6667, 0.3333, 0.542], ["N", 0.8333, 0.6667, 0.542], ["N", 0.8333, 0.1667, 0.542], ["Ga", 0.0, 0.5, 0.4992], ["Ga", 0.1667, 0.8333, 0.4992], ["Ga", 0.0, 0.0, 0.4992], ["Ga", 0.1667, 0.3333, 0.4992], ["Ga", 0.3333, 0.6667, 0.4992], ["Ga", 0.3333, 0.1667, 0.4992], ["Ga", 0.5, 0.5, 0.4992], ["Ga", 0.6667, 0.8333, 0.4992], ["Ga", 0.5, 0.0, 0.4992], ["Ga", 0.6667, 0.3333, 0.4992], ["Ga", 0.8333, 0.6667, 0.4992], ["Ga", 0.8333, 0.1667, 0.4992], ["N", 0.1667, 0.6667, 0.4853], ["N", 0.3333, 1.0, 0.4853], ["N", 0.1667, 0.1667, 0.4853], ["N", 0.3333, 0.5, 0.4853], ["N", 0.5, 0.8333, 0.4853], ["N", 0.5, 0.3333, 0.4853], ["N", 0.6667, 0.6667, 0.4853], ["N", 0.8333, 1.0, 0.4853], ["N", 0.6667, 0.1667, 0.4853], ["N", 0.8333, 0.5, 0.4853], ["N", 0.0, 0.8333, 0.4853], ["N", 1.0, 0.3333, 0.4853], ["Ga", 0.1667, 0.6667, 0.4425], ["Ga", 0.3333, 1.0, 0.4425], ["Ga", 0.1667, 0.1667, 0.4425], ["Ga", 0.3333, 0.5, 0.4425], ["Ga", 0.5, 0.8333, 0.4425], ["Ga", 0.5, 0.3333, 0.4425], ["Ga", 0.6667, 0.6667, 0.4425], ["Ga", 0.8333, 1.0, 0.4425], ["Ga", 0.6667, 0.1667, 0.4425], ["Ga", 0.8333, 0.5, 0.4425], ["Ga", 0.0, 0.8333, 0.4425], ["Ga", 1.0, 0.3333, 0.4425], ["N", 0.0, 0.5, 0.4286], ["N", 0.1667, 0.8333, 0.4286], ["N", 0.0, 0.0, 0.4286], ["N", 0.1667, 0.3333, 0.4286], ["N", 0.3333, 0.6667, 0.4286], ["N", 0.3333, 0.1667, 0.4286], ["N", 0.5, 0.5, 0.4286], ["N", 0.6667, 0.8333, 0.4286], ["N", 0.5, 0.0, 0.4286], ["N", 0.6667, 0.3333, 0.4286], ["N", 0.8333, 0.6667, 0.4286], ["N", 0.8333, 0.1667, 0.4286], ["Ga", 0.0, 0.5, 0.3858], ["Ga", 0.1667, 0.8333, 0.3858], ["Ga", 0.0, 0.0, 0.3858], ["Ga", 0.1667, 0.3333, 0.3858], ["Ga", 0.3333, 0.6667, 0.3858], ["Ga", 0.3333, 0.1667, 0.3858], ["Ga", 0.5, 0.5, 0.3858], ["Ga", 0.6667, 0.8333, 0.3858], ["Ga", 0.5, 0.0, 0.3858], ["Ga", 0.6667, 0.3333, 0.3858], ["Ga", 0.8333, 0.6667, 0.3858], ["Ga", 0.8333, 0.1667, 0.3858], ["N", 0.1667, 0.6667, 0.3718], ["N", 0.3333, 1.0, 0.3718], ["N", 0.1667, 0.1667, 0.3718], ["N", 0.3333, 0.5, 0.3718], ["N", 0.5, 0.8333, 0.3718], ["N", 0.5, 0.3333, 0.3718], ["N", 0.6667, 0.6667, 0.3718], ["N", 0.8333, 1.0, 0.3718], ["N", 0.6667, 0.1667, 0.3718], ["N", 0.8333, 0.5, 0.3718], ["N", 0.0, 0.8333, 0.3718], ["N", 1.0, 0.3333, 0.3718], ["H", 0.3333, 1.0, 0.3496], ["H", 0.1667, 0.1667, 0.3496], ["H", 0.3333, 0.5, 0.3496], ["H", 0.5, 0.8333, 0.3496], ["H", 0.6667, 0.6667, 0.3496], ["H", 0.6667, 0.1667, 0.3496], ["H", 0.8333, 0.5, 0.3496], ["H", 0.0, 0.8333, 0.3496], ["H", 1.0, 0.3333, 0.3496], ["Ga", 0.9972, 0.4995, 0.004], ["Ga", 0.167, 0.8369, 0.0025], ["Ga", 0.9978, 0.0062, 0.9978], ["Ga", 0.1675, 0.3386, 0.9986], ["Ga", 0.3357, 0.6701, 0.0007], ["Ga", 0.3298, 0.1687, 0.0011], ["Ga", 0.5051, 0.504, 0.0005], ["Ga", 0.6679, 0.8392, 0.9976], ["Ga", 0.4981, 0.0019, 0.0005], ["Ga", 0.6663, 0.3353, 0.0017], ["Ga", 0.8364, 0.6684, 0.9992], ["Ga", 0.8342, 0.1722, 0.9983], ["N", 0.168, 0.669, 0.0146], ["N", 0.3333, 0.0035, 0.0149], ["N", 0.1631, 0.1701, 0.0138], ["N", 0.3357, 0.5027, 0.014], ["N", 0.5027, 0.8369, 0.0138], ["N", 0.4979, 0.3347, 0.0143], ["N", 0.6716, 0.6742, 0.0127], ["N", 0.8319, 0.004, 0.0127], ["N", 0.6669, 0.1666, 0.0138], ["N", 0.8316, 0.5027, 0.0155], ["N", 0.9999, 0.8402, 0.0133], ["N", 0.0001, 0.3334, 0.0145], ["Ga", 0.1676, 0.6671, 0.0573], ["Ga", 0.3339, 0.0009, 0.0572], ["Ga", 0.1654, 0.1669, 0.0563], ["Ga", 0.3332, 0.4996, 0.0565], ["Ga", 0.5012, 0.8339, 0.0564], ["Ga", 0.4994, 0.3334, 0.0568], ["Ga", 0.6677, 0.6685, 0.056], ["Ga", 0.8331, 0.0005, 0.0557], ["Ga", 0.6673, 0.1662, 0.0565], ["Ga", 0.8326, 0.5007, 0.0575], ["Ga", 0.9993, 0.8347, 0.0563], ["Ga", 0.0, 0.332, 0.0568], ["N", 0.0, 0.5, 0.0707], ["N", 0.1667, 0.8333, 0.0707], ["N", 0.0, 0.0, 0.0707], ["N", 0.1667, 0.3333, 0.0707], ["N", 0.3333, 0.6667, 0.0707], ["N", 0.3333, 0.1667, 0.0707], ["N", 0.5, 0.5, 0.0707], ["N", 0.6667, 0.8333, 0.0707], ["N", 0.5, 0.0, 0.0707], ["N", 0.6667, 0.3333, 0.0707], ["N", 0.8333, 0.6667, 0.0707], ["N", 0.8333, 0.1667, 0.0707], ["Ga", 0.0, 0.5, 0.1134], ["Ga", 0.1667, 0.8333, 0.1134], ["Ga", 0.0, 0.0, 0.1134], ["Ga", 0.1667, 0.3333, 0.1134], ["Ga", 0.3333, 0.6667, 0.1134], ["Ga", 0.3333, 0.1667, 0.1134], ["Ga", 0.5, 0.5, 0.1134], ["Ga", 0.6667, 0.8333, 0.1134], ["Ga", 0.5, 0.0, 0.1134], ["Ga", 0.6667, 0.3333, 0.1134], ["Ga", 0.8333, 0.6667, 0.1134], ["Ga", 0.8333, 0.1667, 0.1134], ["N", 0.1667, 0.6667, 0.1274], ["N", 0.3333, 1.0, 0.1274], ["N", 0.1667, 0.1667, 0.1274], ["N", 0.3333, 0.5, 0.1274], ["N", 0.5, 0.8333, 0.1274], ["N", 0.5, 0.3333, 0.1274], ["N", 0.6667, 0.6667, 0.1274], ["N", 0.8333, 1.0, 0.1274], ["N", 0.6667, 0.1667, 0.1274], ["N", 0.8333, 0.5, 0.1274], ["N", 0.0, 0.8333, 0.1274], ["N", 1.0, 0.3333, 0.1274], ["Ga", 0.1667, 0.6667, 0.1701], ["Ga", 0.3333, 1.0, 0.1701], ["Ga", 0.1667, 0.1667, 0.1701], ["Ga", 0.3333, 0.5, 0.1701], ["Ga", 0.5, 0.8333, 0.1701], ["Ga", 0.5, 0.3333, 0.1701], ["Ga", 0.6667, 0.6667, 0.1701], ["Ga", 0.8333, 1.0, 0.1701], ["Ga", 0.6667, 0.1667, 0.1701], ["Ga", 0.8333, 0.5, 0.1701], ["Ga", 0.0, 0.8333, 0.1701], ["Ga", 1.0, 0.3333, 0.1701], ["N", 0.0, 0.5, 0.1841], ["N", 0.1667, 0.8333, 0.1841], ["N", 0.0, 0.0, 0.1841], ["N", 0.1667, 0.3333, 0.1841], ["N", 0.3333, 0.6667, 0.1841], ["N", 0.3333, 0.1667, 0.1841], ["N", 0.5, 0.5, 0.1841], ["N", 0.6667, 0.8333, 0.1841], ["N", 0.5, 0.0, 0.1841], ["N", 0.6667, 0.3333, 0.1841], ["N", 0.8333, 0.6667, 0.1841], ["N", 0.8333, 0.1667, 0.1841], ["Ga", 0.0, 0.5, 0.2268], ["Ga", 0.1667, 0.8333, 0.2268], ["Ga", 0.0, 0.0, 0.2268], ["Ga", 0.1667, 0.3333, 0.2268], ["Ga", 0.3333, 0.6667, 0.2268], ["Ga", 0.3333, 0.1667, 0.2268], ["Ga", 0.5, 0.5, 0.2268], ["Ga", 0.6667, 0.8333, 0.2268], ["Ga", 0.5, 0.0, 0.2268], ["Ga", 0.6667, 0.3333, 0.2268], ["Ga", 0.8333, 0.6667, 0.2268], ["Ga", 0.8333, 0.1667, 0.2268], ["N", 0.1667, 0.6667, 0.2408], ["N", 0.3333, 1.0, 0.2408], ["N", 0.1667, 0.1667, 0.2408], ["N", 0.3333, 0.5, 0.2408], ["N", 0.5, 0.8333, 0.2408], ["N", 0.5, 0.3333, 0.2408], ["N", 0.6667, 0.6667, 0.2408], ["N", 0.8333, 1.0, 0.2408], ["N", 0.6667, 0.1667, 0.2408], ["N", 0.8333, 0.5, 0.2408], ["N", 0.0, 0.8333, 0.2408], ["N", 1.0, 0.3333, 0.2408], ["H", 0.3333, 1.0, 0.2631], ["H", 0.1667, 0.1667, 0.2631], ["H", 0.3333, 0.5, 0.2631], ["H", 0.5, 0.8333, 0.2631], ["H", 0.6667, 0.6667, 0.2631], ["H", 0.6667, 0.1667, 0.2631], ["H", 0.8333, 0.5, 0.2631], ["H", 0.0, 0.8333, 0.2631], ["H", 1.0, 0.3333, 0.2631], ["O", 0.3307, 0.3406, 0.9111], ["O", 0.2682, 0.1538, 0.8604], ["O", 0.7777, 0.7122, 0.7508], ["Hf", 0.9515, 0.9151, 0.7369], ["Hf", 0.9411, 0.5194, 0.8767], ["Hf", 0.0239, 0.6606, 0.94], ["O", 0.4898, 0.736, 0.755], ["O", 0.1349, 0.8102, 0.6508], ["Hf", 0.2542, 0.9386, 0.7385], ["O", 0.9933, 0.1081, 0.7075], ["O", 0.2576, 0.4082, 0.8489], ["O", 0.4529, 0.1548, 0.9133], ["Hf", 0.9013, 0.5938, 0.747], ["Hf", 0.6192, 0.2737, 0.7603], ["N", 0.6514, 0.0441, 0.9122], ["O", 0.7883, 0.5039, 0.787], ["O", 0.6688, 0.3174, 0.6549], ["Hf", 0.8809, 0.1706, 0.7336], ["O", 0.8005, 0.8951, 0.8942], ["O", 0.2901, 0.1379, 0.9616], ["O", 0.5381, 0.4055, 0.7583], ["O", 0.0238, 0.403, 0.8606], ["O", 0.0441, 0.8102, 0.7543], ["N", 0.2981, 0.2523, 0.796], ["Hf", 0.0478, 0.2444, 0.8556], ["O", 0.755, 0.4025, 0.73], ["O", 0.0115, 0.1954, 0.9072], ["Hf", 0.8188, 0.0212, 0.9276], ["Hf", 0.9729, 0.801, 0.6743], ["Hf", 0.003, 0.354, 0.671], ["O", 0.4874, 0.486, 0.6534], ["O", 0.322, 0.1495, 0.6542], ["O", 0.322, 0.8755, 0.7036], ["Sr", 0.7138, 0.6494, 0.9182], ["N", 0.1735, 0.3513, 0.9567], ["O", 0.8489, 0.1936, 0.9572], ["Hf", 0.3078, 0.988, 0.9345], ["Hf", 0.2596, 0.6133, 0.7527], ["Hf", 0.1702, 0.143, 0.6783], ["N", 0.9985, 0.9952, 0.6531], ["O", 0.4659, 0.9813, 0.9606], ["O", 0.9832, 0.0324, 0.9571], ["Hf", 0.6573, 0.2579, 0.9254], ["Sr", 0.536, 0.8142, 0.7045], ["Hf", 0.1611, 0.1677, 0.9334], ["N", 0.9236, 0.0504, 0.7662], ["O", 0.5394, 0.5742, 0.8013], ["O", 0.3004, 0.8128, 0.7608], ["O", 0.9903, 0.4921, 0.9638], ["O", 0.4224, 0.9128, 0.6508], ["N", 0.1661, 0.3267, 0.6585], ["O", 0.1658, 0.8259, 0.9617], ["O", 0.8546, 0.1767, 0.6526], ["Sr", 0.0107, 0.5038, 0.8103], ["Sr", 0.6805, 0.4982, 0.6859], ["O", 0.8066, 0.4679, 0.845], ["O", 0.5034, 0.1373, 0.858], ["Hf", 0.8343, 0.1091, 0.8007], ["O", 0.0955, 0.6721, 0.8534], ["O", 0.7772, 0.2009, 0.7692], ["O", 0.3008, 0.3053, 0.7063], ["O", 0.2757, 0.608, 0.706], ["Sr", 0.5057, 0.1187, 0.6823], ["Sr", 0.0886, 0.8909, 0.8633], ["O", 0.6374, 0.4057, 0.9016], ["Hf", 0.7612, 0.8863, 0.8484], ["Sr", 0.2878, 0.6403, 0.8701], ["Hf", 0.8323, 0.9959, 0.6737], ["Hf", 0.3558, 0.4891, 0.6815], ["O", 0.8497, 0.3505, 0.9079], ["O", 0.674, 0.8677, 0.9558], ["O", 0.7619, 0.7062, 0.8445], ["O", 0.7032, 0.9095, 0.8069], ["Hf", 0.3321, 0.4487, 0.808], ["Sr", 0.4649, 0.8544, 0.7992], ["O", 0.5514, 0.8649, 0.8555], ["O", 0.8294, 0.8413, 0.6995], ["O", 0.3487, 0.641, 0.6525], ["O", 0.8643, 0.6637, 0.9597], ["Hf", 0.6898, 0.5273, 0.8229], ["O", 0.1646, 0.0702, 0.754], ["O", 0.8217, 0.6656, 0.6496], ["O", 0.511, 0.3754, 0.841], ["O", 0.1572, 0.0026, 0.9133], ["O", 0.4645, 0.6665, 0.9097], ["O", 0.5367, 0.1604, 0.7978], ["O", 0.9409, 0.6727, 0.9025], ["O", 0.206, 0.9866, 0.8125], ["Hf", 0.366, 0.5085, 0.9386], ["O", 0.1076, 0.5523, 0.9134], ["O", 0.2706, 0.5948, 0.8002], ["O", 0.5188, 0.5195, 0.9602], ["O", 0.3175, 0.4542, 0.7593], ["O", 0.9871, 0.3494, 0.7128], ["Hf", 0.1025, 0.0822, 0.7966], ["O", 0.0545, 0.5533, 0.7581], ["Hf", 0.0086, 0.3626, 0.9342], ["Hf", 0.4415, 0.284, 0.8827], ["Hf", 0.2549, 0.7429, 0.6703], ["O", 0.0472, 0.2505, 0.8103], ["O", 0.9711, 0.0083, 0.8354], ["Hf", 0.6272, 0.0599, 0.868], ["O", 0.5216, 0.5808, 0.711], ["O", 0.1234, 0.9605, 0.7038], ["O", 0.3618, 0.6749, 0.9606], ["O", 0.0538, 0.5348, 0.6531], ["O", 0.6614, 0.3274, 0.9628], ["O", 0.9386, 0.6582, 0.7045], ["O", 0.7253, 0.0517, 0.7075], ["Hf", 0.4885, 0.8432, 0.9317], ["Hf", 0.3883, 0.1596, 0.823], ["N", 0.4345, 0.1442, 0.7379], ["Hf", 0.5699, 0.6086, 0.755], ["Hf", 0.3358, 0.2688, 0.7484], ["O", 0.3329, 0.8485, 0.9104], ["O", 0.6663, 0.8594, 0.6527], ["N", 0.8145, 0.1231, 0.848]]}, "definitions": "The barrier for holes is the channel's valence edge less the insulator's, and that for electrons is the insulator's conduction edge less the channel's. By our own rule, the glass's valence edge passes over one filled level for every 20 anions, which in oxides usually puts it 0.2 to 0.7 eV under the highest, and with nitrogen can put it further. Its conduction edge passes over up to as many empty levels that are spread over fewer than ten atoms.", "run_times": ["r²SCAN and HSE06 on the channel's crystal (4 atoms): 11 s on 16 vCPUs (Intel Xeon).", "melt, quench and vibrations of the glass with PET-MAD, 6 runs (95 atoms): 1,537 to 1,838 s each on 4 vCPUs (AMD EPYC).", "r²SCAN relaxation of the glass in the DFT code, 6 runs (95 atoms): 210 to 334 s each on 16 vCPUs (AMD EPYC).", "levels of the glass in the DFT code, once with HSE06 and twice with dielectric-dependent PBE0, 6 runs (95 atoms): 499 to 830 s each on 16 vCPUs (AMD EPYC, Intel Xeon).", "melt and quench of the insulator on the channel with PET-MAD, 10 runs (285 atoms): 581 to 1,818 s each on 16 vCPUs (AMD EPYC, Intel Xeon).", "r²SCAN relaxation of the stack in the DFT code, 10 runs (375 atoms): 458 to 1,048 s each on 16 vCPUs (AMD EPYC)."]}